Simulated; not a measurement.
{"formula": "Cs3Bi2Br9", "space_group": "P-3m1", "property": "an insulator's optical gap, which is its quasiparticle gap less the exciton's binding", "method": {"name": "G₀W₀ with the Bethe–Salpeter equation, starting from the crystal as relaxed in r²SCAN+rVV10", "program": "dft", "as_run": ["Optical gap by G₀W₀ and the Bethe–Salpeter equation, in the DFT code, from r²SCAN's states on its structure from r²SCAN+rVV10. Spin–orbit coupling, phonons and the ions' screening are left out."], "by_quantity": ["optical gap: G₀W₀ and the Bethe–Salpeter equation, for the lowest exciton, which may be dark or indirect"], "in_general": "The lowest singlet exciton's binding energy is taken off G₀W₀'s gap from r²SCAN, which copper can make 1 eV too low. Spin–orbit coupling, phonons and the ions' screening are left out. The result missed 45 measured optical gaps above 3 eV by 0.4 eV on average, against HSE06's 0.8. It was 0.3 eV too high in d⁰ and f⁰ oxides under 5 eV, probably partly because our basis is incomplete, and averaged 0.3 too low above 5 eV. The DFT code calculates the quasiparticle levels and solves the equation. Our own scripts extrapolate both in k-points and basis, subtract the binding from the gap, and use the Wannier–Mott formula for an exciton that is too wide.", "caveats": ["No parameter was fitted to measurement, but r²SCAN is G₀W₀'s usual start here because it came nearest to measured gaps in tests, which may have included this crystal."]}, "notes": ["Optical gap by G₀W₀ and the Bethe–Salpeter equation, in the DFT code, from r²SCAN's states on its structure from r²SCAN+rVV10. Spin–orbit coupling, phonons and the ions' screening are left out."], "values": {"optical_gap_by_G₀W₀_and_the_Bethe–Salpeter_equation_in_eV": 3.75, "energy_of_the_lowest_direct_exciton_by_G₀W₀_and_the_Bethe–Salpeter_equation_in_eV": 3.78, "excess_of_the_least_direct_gap_over_the_band_gap_by_G₀W₀_before_the_exciton_in_eV": 0.03, "binding_energy_of_the_exciton_that_the_optical_gap_counts_in_eV": 0.34, "band_gap_by_G₀W₀_before_the_exciton_in_eV": 4.09, "is_found_to_have_a_dark_or_weak_lowest_exciton_with_no_bright_line_within_0.4_eV_(counted_as_no_if_its_brightness_isn't_calculated)": false}, "structure": {"cell": {"a": 7.896, "c": 9.798}, "sites": [["Cs", "1a", 0, 0, 0], ["Cs", "2d", "1/3", "2/3", 0.336], ["Bi", "2d", "1/3", "2/3", 0.8068], ["Br", "3e", 0.5, 0, 0], ["Br", "6i", 0.1638, 0.8362, 0.6593]], "relaxed_in": "r²SCAN+rVV10", "starting_structure": "a measured one from the Crystallography Open Database"}, "notes_on_the_results": {"notes": ["Band gap by G₀W₀: 4.09 eV, indirect, from a point near k = (0.15, 0.04, 0) to Γ. At their nearest, the two edges' k-points lie 0.16 Å⁻¹ apart. The least direct gap is 4.12 eV, at Γ. Here k is in the reciprocal axes of the conventional cell.", "On r²SCAN's bands, all moved by one shift, the equation binds the lowest singlet exciton by 0.35 eV below the least direct gap, with an electronic permittivity of 3.51 in the random-phase approximation, after numerical corrections to the 0.38 and 0.33 eV that meshes of 48 and 100 k-points give. On G₀W₀'s own levels, by a run on a coarse mesh, that becomes 0.34 eV.", "The lowest singlet is bright.", "Optical gap: 3.75 eV, with a numerical error of about 0.07 eV. The binding energy is taken off the band gap, which lies a little under the least direct one.", "Spin–orbit coupling narrows r²SCAN's gap by 0.86 eV, which isn't included."], "on_the_method": {"uncertainty_of_the_calculation": {"optical gap": "0.07 eV"}}}, "run_times": {"this_calculation": ["G₀W₀@r²SCAN quasiparticle energies with their ground state, 3 runs (14 atoms): from 28 s (2×2×2 k-mesh, 1,261 bands, 100 eV screening cutoff) to 61 s (18 k-points, 1,261 bands, 100 eV screening cutoff) on 16 vCPUs (AMD EPYC), summing to 2.3 min.", "G₀W₀@r²SCAN quasiparticle energies with their ground state, 2 runs (14 atoms, 1 k-point): 21 s (1,261 bands, 100 eV screening cutoff) and 61 s (1,406 bands, 105 eV screening cutoff) on 4 vCPUs (AMD EPYC).", "G₀W₀@r²SCAN quasiparticle energies with their ground state (14 atoms, 1 k-point, 5,150 bands, 260 eV screening cutoff): 90 s on 60 vCPUs (Intel Xeon).", "r²SCAN+rVV10 single point with band energies (14 atoms, 18 k-points, bands at 4 k-points): 6 s on 4 vCPUs (AMD EPYC).", "r²SCAN single point, 2 runs (14 atoms): 8 s (18 k-points) and 23 s (100 k-points) on 4 vCPUs (AMD EPYC).", "r²SCAN single point with band energies, 2 runs (14 atoms): 11 s (18 k-points, bands at 45 k-points) and 11 s (100 k-points, bands at 53 k-points) on 16 vCPUs (AMD EPYC).", "r²SCAN single point with band energies, 3 runs (14 atoms): from 5 s (18 k-points, bands at 2 k-points) to 18 s (18 k-points, bands at 15 k-points) on 4 vCPUs (AMD EPYC), summing to 33 s.", "r²SCAN DFPT permittivity and Born charges with their ground state (14 atoms, 4×4×4 k-mesh, 4×4×4 k-mesh for the field's response in a reduced basis, 384-point k-mesh for the sum of the electric susceptibility): 1.7 min on 16 vCPUs (AMD EPYC).", "BSE@r²SCAN singlet and triplet excitons with their ground state and RPA screening, 5 runs (14 atoms): from 65 s (18 k-points, 18 valence and 3 conduction bands, 425 empty bands in the screening, 50 eV screening cutoff) to 11 min (100 k-points, 18 valence and 3 conduction bands, 425 empty bands in the screening, 50 eV screening cutoff) on 16 vCPUs, summing to 26 min.", "BSE@G₀W₀@r²SCAN singlet exciton with its quasiparticle energies and ground state (14 atoms, 48 k-points, 18 valence and 3 conduction bands, 1,201 empty bands in the screening, 100 eV screening cutoff): 32 min on 16 vCPUs (AMD EPYC).", "r²SCAN+SOC single point with band energies (14 atoms, 18 k-points, with a search for the band edges over many further k-points): 15 s on 16 vCPUs (Intel Xeon).", "Together these used 18 vCPU-hours."]}}